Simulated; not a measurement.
{"formula": "Y4NiTe3", "space_group": "Cmmm", "property": "plasma frequency and Fermi velocity", "method": {"name": "r²SCAN+rVV10", "program": "The DFT code and BoltzTraP2 26.3.1", "known_error": "In our tests on 28 metals, its plasma frequencies missed the measured ones by 13% in the median and were mostly too high, most of all in the magnets Fe and FeSn, at 1.7 and 2.6 times the measured."}, "notes": ["BoltzTraP2 interpolated the bands from 224 irreducible k-points. The sums over the Fermi surface are at 300 K, without spin–orbit coupling. The plasma frequency is Drude's, unscreened. All electrons are taken to have one mean free path λ, which isn't calculated. Correlations that make electrons heavier are left out.", "These are the figures of the magnetic order that is given, and can change much with that order."], "caution": "The crystal's structure or ground state is in some doubt; see the notes after the results.", "structure": {"cell": {"a": 8.805, "b": 12.128, "c": 4.146}, "sites": [["Y", "4g", 0.2854, 0, 0], ["Y", "4j", 0, 0.2739, 0.5], ["Ni", "2c", 0.5, 0, 0.5], ["Te", "2d", 0, 0, 0.5], ["Te", "4e", 0.25, 0.25, 0]], "relaxed_in": "r²SCAN+rVV10", "starting_structure": "a calculated one from the Alexandria database"}, "values": {"plasma_frequency_eV": 1.58, "rms_fermi_velocity_1e5_m_per_s": 2.43, "resistivity_times_mean_free_path_1e-16_ohm_m2": 52.0, "lowest_plasma_frequency_eV": 1.41, "highest_plasma_frequency_eV": 1.72, "resistivity_times_mean_free_path_along_best_axis_1e-16_ohm_m2": 48.8, "resistivity_times_mean_free_path_along_worst_axis_1e-16_ohm_m2": 56.5}, "ground_state": {"method": "r²SCAN+rVV10", "program": "dft", "energy_above_hull_meV_per_atom": 69, "magnetic_order": "antiferromagnetic"}, "notes_on_the_results": {"notes": ["The plasma frequency is 1.72 eV along a, 1.61 along c and 1.41 along b, with a root mean square of 1.58. On their own k-mesh, these sums have 0.45 states per eV and atom at the Fermi level.", "The resistivity times λ is 48.8 × 10⁻¹⁶ Ω m² along a, 51.2 along c and 56.5 along b, with a harmonic mean of 52.0.", "The remaining notes are on the crystal's structure and ground state.", "Only some starts reach its moments, and DFT often gives such a metal moments that the real one lacks, so this one's may not be real."]}, "run_times": {"this_property": ["r²SCAN+rVV10 single point with band energies, 5 runs (16 atoms, 192 k-points, spin-polarised): from 45 s (bands at 42 k-points) to 2.2 min (bands at 320 k-points) on 16 vCPUs (AMD EPYC), summing to 7.5 min.", "BoltzTraP2, band interpolation and Boltzmann transport, 3 runs (16 atoms, 12 bands): from 3 s (42 irreducible k-points) to 4 s (224 irreducible k-points) on 4 vCPUs (AMD EPYC), summing to 10 s.", "Together these used 2.0 vCPU-hours."]}}